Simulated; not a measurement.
{"formula": "Mg3Bi2", "space_group": "P-3m1", "property": "point defect", "of": {"defect": "Sc on Mg's site", "site": ["Mg", "1a", 0, 0, 0]}, "method": {"name": "r²SCAN+rVV10 supercell at one k-point, searched from several starting structures in PBEsol, corrected for its size, and set against HSE06's band edges", "program": "VASP 6.6.1, with our DFT code for the band edges and the permittivity, and pydefect 0.10.1 for the correction"}, "notes": ["Charges from +1 to −1 were calculated, in a supercell of 50 atoms whose images lie 10.9 Å apart. There, at one mean-value k-point, away from Γ, VASP relaxed eleven defect structures with PBEsol, and then, with r²SCAN+rVV10, the best at each charge that the defect held. A relaxation stops, often at its first step in the second functional, once it is predicted to gain under 4 meV more in the first or 8 meV in the second, and that gain is counted. One that runs out of steps may have up to 50 meV left. The size correction (after Kumagai and Oba) uses a static permittivity of 27 to 31 by axis, from our DFT code's perturbation theory with r²SCAN. That functional gives this crystal a direct gap of only 0.47 eV, so the permittivity is a rough one, from a coarse k-mesh that avoids the points of high symmetry. Of two sites it is on the one that is lowest at a charge of +1, by 0.37 eV in PBEsol. Its other charges were started only there, and on another site its levels may differ.", "Only the nearest neighbours are listed, so longer bonds may be left out.", "The remaining notes are on the crystal's structure and ground state.", "Without spin–orbit coupling, the gap in r²SCAN+rVV10 of a compound of Pb, Bi or Po can be far wider than the real one, as it is in PbTe and Bi₂Te₃.", "With spin–orbit coupling a gap in r²SCAN+rVV10 is usually too narrow, so it needn't be nearer the real one than the gap without."], "caution": "Some of these results are doubtful; see the notes after them.", "values": {"host_band_gap_eV": 0.24, "stable_charges": [1, 0], "further_charges_may_be_stable": true, "transition_levels": [{"charges": "+1/0", "above_valence_band_eV": null, "below_conduction_band_eV": null}], "formation_energy_with_fermi_level_at_valence_band_top_eV": {"+1": -0.03, "0": null}, "formation_energy_with_fermi_level_in_mid_gap_eV": 0.1, "growth_for_these_energies": {"favours_the_defect": "most", "chemical_potentials_from_elements_at_0_K_eV": {"Sc": -0.94, "Mg": 0.0}, "in_equilibrium_with": ["elemental Mg", "solid ScBi from the Materials Project"]}}, "structure": {"cell": {"a": 4.647, "c": 7.373}, "sites": [["Mg", "1a", 0, 0, 0], ["Mg", "2d", "1/3", "2/3", 0.3711], ["Bi", "2d", "1/3", "2/3", 0.7773]], "relaxed_in": "r²SCAN+rVV10", "starting_structure": "a calculated one from the Materials Project"}, "ground_state": {"method": "r²SCAN+rVV10", "program": "our DFT code", "energy_above_hull_meV_per_atom": 0, "magnetic_order": "none"}, "notes_on_the_results": {"notes": ["Aligned by the mean electrostatic potential, HSE06's valence-band top lies 0.14 eV below r²SCAN+rVV10's, and its conduction-band bottom 0.08 eV below r²SCAN+rVV10's, whose gap is 0.19 eV with the supercell's settings. Spin–orbit coupling is left out, and may narrow that gap by up to about 1 eV. Unless it is said below, a deep level stays put while those edges move, so its depth changes by that edge's shift.", "The level (+1/0) isn't settled: at a charge of 0, not every starting structure settled in the search for a distortion that traps its electron. It isn't known whether the defect can turn negative.", "At a charge of +1, it has 6 Bi at 3.10 to 3.14 Å and 6 Mg at 3.85 to 3.89 Å, where Mg had 6 Bi at 3.15 Å and 6 Mg at 3.83 Å.", "Where Sc has a partly filled d or f shell, its levels are less sure, since r²SCAN misplaces such a shell. At a charge of −1 the extra electrons spread widely from each of the search's usual starting structures that settled in PBEsol, whose conduction band lies too low. So four distorted starting structures were relaxed again at a k-point where that band lies 0.52 eV higher. None gave a settled structure with those electrons localised in the gap. A DX centre isn't ruled out.", "These further numbers aren't settled. By r²SCAN+rVV10's own states, at +1, 0 and −1, (+1/0) lies 0.02 eV inside the conduction band. A carrier in a wide orbital is counted from its band edge there, and moves with it from r²SCAN to HSE06. The energy of so spread an electron depends on the cell. At its one k-point, the perfect crystal's lowest empty level lies 0.21 eV above the conduction-band bottom.", "These numbers aren't settled, and are only for information. With the Fermi level at the valence-band top, the formation energy came out at 0.21 eV or less at a charge of 0. A bound isn't a run's energy, but that of the next charge with a weakly bound carrier added.", "With the Fermi level at the valence-band top, the formation energy is 0.69 eV at a charge of −1. By these runs that charge is never stable, and in a larger cell the defect may not keep it.", "With the Fermi level less than 0.03 eV above the valence-band top its energy is below zero, so it would form until it had pushed the Fermi level back.", "The remaining notes are on the crystal's structure and ground state.", "Spin–orbit coupling takes the ground state's density of states at the Fermi level from 0.00 to 0.03 per eV per atom."], "on_the_method": {"known_error": "Twenty donors' levels were 0.15 eV from measured ones on average, but the seven deeper than 0.1 eV were 0.4 off and the worst 1.4; formation energies were 0.5 eV off for Schottky and Frenkel pairs, nearly all in halides, and a like calculation of neutral oxygen vacancies was 0.8 eV off."}}, "run_times": {"this_property": ["Our DFT code, r²SCAN single point, 2 runs (5 atoms): 4 s (75 k-points) and 11 s (320 k-points) on 4 vCPUs (Intel Xeon).", "Our DFT code, r²SCAN single point with band energies, 4 runs (5 atoms, 240 k-points): from 4 s (bands at 4 k-points) to 10 s (bands at 118 k-points) on 4 vCPUs, summing to 24 s.", "Our DFT code, HSE06 single point with band energies, 4 runs (5 atoms, 144 k-points): from 16 s (bands at 2 k-points) to 49 s (bands at 4 k-points) on 16 vCPUs, summing to 2.3 min.", "Our DFT code, r²SCAN single point with band energies (5 atoms, 196 k-points, bands at 4 k-points): 6 s on 4 vCPUs (Intel Xeon).", "Our DFT code, r²SCAN DFPT permittivity and Born charges with their ground state (5 atoms, 75 k-points): 2.3 min on 4 vCPUs (Intel Xeon).", "Our DFT code, r²SCAN DFPT Γ-point phonons with their ground state (5 atoms, 75 k-points): 4.1 min on 4 vCPUs (Intel Xeon).", "pydefect, finite-size charge corrections, 11 runs: 2 to 3 s each on 4 vCPUs (AMD EPYC), summing to 26 s.", "Its runs, timed or not, include those on the perfect crystal, and any on an element, but not those behind its hull of competing phases."]}}